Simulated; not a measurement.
{"formula": "Fe3Co4Pt", "space_group": "P4/mmm", "property": "electric field gradients and quadrupole couplings", "method": {"name": "r²SCAN", "program": "dft", "known_error": "These runs use the DFT code's usual PAW data, as the ground state did."}, "notes": ["The gradients are for atoms at rest. Vzz is the tensor's principal value of largest size. A coupling is the size of eQVzz/h, for the isotope's tabulated quadrupole moment Q (Stone, IAEA, INDC(NDS)-0833, 2021). A site's number counts its element's sites in the structure's order.", "Spin–orbit coupling is left out, which can move the gradients at and beside Pt. In our tests it moved some heavy elements' by next to nothing, and Bi's in Bi₂Se₃ by over half.", "We haven't compared a gradient at Pt with measurement, so the known error doesn't cover it.", "The gradients are those of the magnetic state, whose order, uneven filling of the orbitals or slight distortion can give a site a gradient or an asymmetry that the structure's symmetry forbids. Where it makes a site's atoms differ, the largest is given. An NQR line leaves out the hyperfine field of that order, which would split it.", "The remaining notes are on the crystal's structure and ground state.", "r²SCAN puts the magnetic metals Cr, Fe and Co too low in energy beside many of their compounds, so one that has been made can seem unstable, most of all where that element is among its competing phases.", "r²SCAN can give a metal moments that are too large, or that the real one lacks, and can choose the wrong order."], "caution": "Some of these results are doubtful; see the notes after them.", "structure": {"cell": {"a": 3.983, "c": 5.992}, "sites": [["Fe", "1a", 0, 0, 0], ["Fe", "1b", 0, 0, 0.5], ["Fe", "1c", 0.5, 0.5, 0], ["Co", "4i", 0, 0.5, 0.2328], ["Pt", "1d", 0.5, 0.5, 0.5]], "relaxed_in": "r²SCAN", "starting_structure": "a calculated one from the Alexandria database"}, "values": {"sites": {"Fe1": {"Vzz_1e21_V_per_m2": 0.06, "asymmetry": 0.0}, "Fe2": {"Vzz_1e21_V_per_m2": -1.35, "asymmetry": 0.0}, "Fe3": {"Vzz_1e21_V_per_m2": 1.99, "asymmetry": 0.0}, "Co": {"Vzz_1e21_V_per_m2": 1.18, "asymmetry": 0.71, "isotope": "59Co", "quadrupole_coupling_size_MHz": 12.0, "highest_NQR_line_MHz": 2.43}, "Pt": {"Vzz_1e21_V_per_m2": 3.11, "asymmetry": 0.0, "Vzz_axis": "along c"}}}, "ground_state": {"method": "r²SCAN", "program": "dft", "energy_above_hull_meV_per_atom": 50, "magnetic_order": "ferromagnetic"}, "notes_on_the_results": {"notes": ["By Löwdin's projections in the DFT code, Pt's d orbitals hold 9.05 electrons, and dxy + dx²−y² − (dxz + dyz)/2 − dz² is +0.01, with z along the axis of Vzz. These counts move charge from anions to cations, so they compare only between sites with like neighbours, and to about 0.03 electron. A positive imbalance makes Vzz more positive, but uneven p orbitals, which aren't counted, often outweigh it.", "The gradient at Pt is what is left of large parts that cancel.", "At Fe1, Fe2, Fe3 and Co, a coarser mesh of k-points may change the gradient by up to a quarter, or by 0.04 × 10²¹ V/m² where it is small."]}, "run_times": {"this_property": ["r²SCAN single point with electric field gradients (8 atoms, 4,050 k-points, spin-polarised): 78 s on 16 vCPUs (Intel Xeon).", "r²SCAN single point with electric field gradients on a coarser k-mesh as a check (8 atoms, 1,944 k-points, spin-polarised): 1.7 min on 4 vCPUs (Intel Xeon).", "r²SCAN single point (8 atoms, 972 k-points, spin-polarised): 96 s on 4 vCPUs (AMD EPYC).", "Together these used 34 vCPU-minutes."]}}